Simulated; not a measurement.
{"formula": "SrPdPtBi2", "space_group": "P2_1/m", "property": "Bader charges", "method": {"name": "r²SCAN+rVV10, with Bader's analysis of the density", "program": "our DFT code", "known_error": "In our tests on over 100 crystals, our DFT code's and VASP's mean charges of an element differed by 0.01 e in the median, and by about 0.3 e at most, in perchlorates, where our DFT code's match a calculation with all the electrons."}, "notes": ["Sites are numbered by element in the order of the structure's list, and are given only where an element's atoms differ by 0.05 e or more.", "A Bader charge is not an oxidation state: in a salt it's usually smaller, and in an alloy it also counts how the atoms share the space.", "Our own script averages the atoms' charges, and gives any maximum of the density on a bond between two like atoms of a non-metal or metalloid to those atoms.", "Electrons between the atoms, as in an electride, count as an atom's unless the density has a maximum there.", "The values leave out spin–orbit coupling."], "structure": {"cell": {"a": 4.883, "b": 4.779, "c": 10.798, "beta": 91.53}, "sites": [["Sr", "2e", 0.2331, 0.25, 0.2381], ["Pd", "2e", 0.811, 0.25, 0.0006], ["Pt", "2e", 0.2479, 0.25, 0.6285], ["Bi", "2e", 0.2941, 0.25, 0.8786], ["Bi", "2e", 0.7457, 0.25, 0.5027]], "relaxed_in": "r²SCAN+rVV10", "starting_structure": "a calculated one from the Open Quantum Materials Database"}, "values": {"mean_charges_e": {"Sr": 1.45, "Pd": -0.62, "Pt": -1.14, "Bi": 0.16}, "charges_of_unlike_sites_e": {"Bi1": 0.01, "Bi2": 0.3}, "mean_basin_volumes_Å3": {"Sr": 20.4, "Pd": 22.9, "Pt": 28.2, "Bi": 27.2}}, "ground_state": {"method": "r²SCAN+rVV10", "program": "our DFT code", "energy_above_hull_meV_per_atom": 8, "magnetic_order": "none"}, "run_times": {"this_property": ["Our DFT code, r²SCAN+rVV10 single point with Bader charges (10 atoms, 360 k-points): 19 s on 16 vCPUs (Intel Xeon)."]}}